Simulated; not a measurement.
{"formula": "Ba2Pd4Sn3", "space_group": "Cmce", "property": "plasma frequency and Fermi velocity", "method": {"name": "r²SCAN", "program": "The DFT code and BoltzTraP2 26.3.1", "known_error": "In our tests on 28 metals, its plasma frequencies missed the measured ones by 13% in the median and were mostly too high, most of all in the magnets Fe and FeSn, at 1.7 and 2.6 times the measured."}, "notes": ["BoltzTraP2 interpolated the bands from 4212 irreducible k-points. The sums over the Fermi surface are at 300 K, without spin–orbit coupling. The plasma frequency is Drude's, unscreened. All electrons are taken to have one mean free path λ, which isn't calculated. Correlations that make electrons heavier are left out."], "values": {"plasma_frequency_eV": 3.09, "rms_fermi_velocity_1e5_m_per_s": 3.95, "resistivity_times_mean_free_path_1e-16_ohm_m2": 22.5, "lowest_plasma_frequency_eV": 2.65, "highest_plasma_frequency_eV": 3.32, "resistivity_times_mean_free_path_along_best_axis_1e-16_ohm_m2": 19.7, "resistivity_times_mean_free_path_along_worst_axis_1e-16_ohm_m2": 29.7}, "structure": {"cell": {"a": 6.581, "b": 16.892, "c": 7.559}, "sites": [["Ba", "8f", 0, 0.1012, 0.42], ["Pd", "8e", 0.25, 0.4268, 0.25], ["Pd", "8f", 0, 0.1729, 0.0067], ["Sn", "4a", 0, 0, 0], ["Sn", "8e", 0.25, 0.264, 0.25]], "relaxed_in": "r²SCAN", "starting_structure": "a calculated one from the Alexandria database"}, "ground_state": {"method": "r²SCAN", "program": "dft", "energy_above_hull_meV_per_atom": 87, "magnetic_order": "none"}, "notes_on_the_results": {"notes": ["The plasma frequency is 3.32 eV along c, 3.26 along a and 2.65 along b, with a root mean square of 3.09. On their own k-mesh, these sums have 0.55 states per eV and atom at the Fermi level.", "The resistivity times λ is 19.7 × 10⁻¹⁶ Ω m² along c, 20.4 along a and 29.7 along b, with a harmonic mean of 22.5."]}, "run_times": {"this_property": ["r²SCAN single point with band energies, 17 runs (18 atoms, 120 k-points): from 12 s (bands at 98 k-points) to 2.9 min (bands at 702 k-points) on 16 vCPUs, summing to 24 min.", "BoltzTraP2, band interpolation and Boltzmann transport, 5 runs (18 atoms, 9 bands): from 3 s (40 irreducible k-points) to 12 s (1,546 irreducible k-points) on 4 vCPUs (Intel Xeon), summing to 30 s.", "BoltzTraP2, band interpolation and Boltzmann transport (18 atoms, 9 bands, 4,212 irreducible k-points): 63 s on 32 vCPUs (Intel Xeon).", "Together these used 7.0 vCPU-hours."]}}